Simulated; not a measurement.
{"formula": "TbB2", "space_group": "P6/mmm", "property": "relaxed structure and ground state", "method": {"name": "PBE+D3", "program": "our DFT code", "in_general": "The crystal is relaxed with density functional theory in our DFT code, a plane-wave PAW code, using PBE+D3, with spin. That is PBE, a GGA functional, with the D3(BJ) correction for dispersion forces. DFT starts from a learned potential's guess (PET-MAD or PET-OMat) where that lies near the starting structure, and from the starting structure too where the guess goes far. A few collinear magnetic orders are tried wherever a moment survives, and the relaxation keeps the starting symmetry unless such an order lowers it. All this is at 0 K, for perfectly ordered crystals, without zero-point energy, spin–orbit coupling or a Hubbard U.", "caveats": ["Holding 4f in the core can leave false steps in formation energy against La and Lu, which keep it in the valence. We haven't measured them in PBE+D3. A frozen 4f shell overstates the lanthanides' contraction. In our r²SCAN tests against measured cells, insulators' volumes were typically 2% too large with Pr or Nd and 1 to 2% too small with Dy to Tm, against 0.5% too large with Y, La or Lu.", "Our PAW files hold the 4f electrons of Tb in the core, as those of a trivalent ion, so its 4f moments and levels are left out unless a method treats that shell by name."]}, "notes": ["Tb is calculated as trivalent, with its 4f electrons held in the core, so their moment and levels are left out. Its PAW file is pslibrary's, regenerated by Quantum ESPRESSO 7.5's atomic code with an added f projector that was set by agreement with VASP.", "Holding 4f in the core can leave false steps in formation energy against La and Lu, which keep it in the valence. We haven't measured them in PBE+D3. A frozen 4f shell overstates the lanthanides' contraction. In our r²SCAN tests against measured cells, insulators' volumes were typically 2% too large with Pr or Nd and 1 to 2% too small with Dy to Tm, against 0.5% too large with Y, La or Lu."], "structure": {"cell": {"a": 3.271, "c": 3.877}, "sites": [["Tb", "1a", 0, 0, 0], ["B", "2d", "1/3", "2/3", 0.5]], "relaxed_in": "PBE+D3", "starting_structure": "a measured one from the Crystallography Open Database", "before_relaxation": {"space_group": "P6/mmm", "cell": {"a": 3.296, "c": 3.889}, "sites": [["Tb", "1a", 0, 0, 0], ["B", "2d", "1/3", "2/3", 0.5]]}}, "values": {"volume_Å3_per_atom": 11.98, "density_g_per_cm3": 8.34, "formation_energy_eV_per_atom": -0.589, "band_gap_eV": 0.0, "magnetic_order_without_4f_moments": "none"}, "measured": ["Measured at an unlisted temperature: a = 3.296 Å and c = 3.889 Å (High Temperatures-High Pressures 22, 453, 1990; COD 1510844). The relaxed volume is 1.8% smaller."], "notes_on_the_results": {"notes": ["Relaxed TbB₂: space group P6/mmm, 3 atoms in the primitive cell, 11.98 Å³ per atom, 8.34 g/cm³", "Neighbours: Tb has 12 B at 2.71 Å and 6 Tb at 3.27 Å. B has 3 B at 1.89 Å and 6 Tb at 2.71 Å.", "Formation energy: −0.589 eV per atom, from hcp Tb (space group P6_3/mmc) and α-rhombohedral B (space group R-3m).", "Magnetism: no moments. No lower state came from starting with parallel spins. Tb's 4f moment is left out, since its 4f electrons are held in the core.", "Band gap (PBE+D3): none, so it is a metal. The density of states at the Fermi level, averaged over about 0.1 eV, is 0.40 per eV per atom."]}, "run_times": {"this_calculation": ["Our DFT code, PBE+D3 single point, 4 runs (3 atoms): from 1 s (294 k-points, spin-polarised) to 2 s (1,089 k-points, spin-polarised, light settings) on 4 vCPUs (AMD EPYC), summing to 5 s.", "Our DFT code, PBE+D3 relaxation, 2 runs (3 atoms): 3 s (1,210 k-points, 6 steps) and 9 s (6,800 k-points, 5 steps) on 4 vCPUs (AMD EPYC).", "Our DFT code, PBE+D3 single point with band energies (3 atoms, 1,440 k-points, bands at 414 k-points): 2 s on 4 vCPUs (AMD EPYC).", "s-dftd3, D3 dispersion energies at several volumes (3 atoms): 1 s on 4 vCPUs (AMD EPYC).", "Together these used 80 vCPU-seconds."]}}